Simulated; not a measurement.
{"formula": "RbAuTe", "space_group": "Pmma", "property": "phonon spectrum", "method": {"name": "harmonic phonons by finite displacements in r²SCAN+rVV10", "program": "The DFT code for the forces and phonopy 4.13 for the interpolation, with our own scripts for the force constants and sums", "known_error": "In our tests of r²SCAN on insulators without moments, the highest optical frequency at Γ, without any longitudinal shift, was typically 1.3% from the measured one (91 crystals) and the entropy at 298 K 1.2% (62), with nine in ten within about 6 and 4%, but one soft polar mode was 30% too low."}, "notes": ["The force constants are from frozen waves at 8 distinct wavevectors, on a superlattice that is at least 10 Å across.", "The LO–TO splitting is from Born charges and ε∞ found by perturbation theory with r²SCAN.", "The optical frequencies at Γ are without the shift of the longitudinal modes.", "The sums over the modes are given whether or not the crystal survives to each temperature, and leave out anharmonicity and thermal expansion.", "An instability between the calculated wavevectors could be missed, as could a weak one to a uniform strain.", "The Debye temperature is that of a Debye spectrum with the same mean frequency, and can lie far from the usual one, which rests on the sound waves.", "The dispersion's lines are in the reciprocal axes of the conventional cell, and run from Γ up to the wave that doubles the primitive cell. A point with * is interpolated, which is least sure for the lowest branches, and can make a real mode imaginary. At ζ = 0 the longitudinal modes have their shift for that direction.", "Wavevectors q are in the reciprocal axes of the conventional cell.", "The values leave out spin–orbit coupling.", "The remaining notes are on the crystal's structure and ground state.", "Without spin–orbit coupling, a narrow gap in r²SCAN+rVV10 of a compound of Sb, Te, Hg or Tl can be too wide as well as too narrow.", "With spin–orbit coupling a gap in r²SCAN+rVV10 is usually too narrow, so it needn't be nearer the real one than the gap without."], "structure": {"cell": {"a": 5.821, "b": 5.03, "c": 7.258}, "sites": [["Rb", "2e", 0.25, 0, 0.2913], ["Au", "2b", 0, 0.5, 0], ["Te", "2f", 0.25, 0.5, 0.6991]], "relaxed_in": "r²SCAN+rVV10", "starting_structure": "a measured one from the Crystallography Open Database"}, "values": {"has_imaginary_modes": false, "highest_frequency_cm-1": 208, "optical_frequencies_at_gamma_cm-1": [40, 54, 56, 56, 64, 66, 68, 69, 75, 83, 88, 117, 161, 161, 202], "highest_longitudinal_frequency_at_gamma_cm-1": 207, "frequencies_at_zone_boundary_cm-1": {"q = (0, 0, 1/2)": [22, 25, 26, 35, 52, 56, 59, 63, 67, 72, 72, 78, 84, 88, 114, 160, 163, 208], "q = (0, 1/2, 0)": [24, 30, 35, 46, 46, 57, 58, 63, 64, 66, 74, 86, 91, 97, 114, 160, 160, 201], "q = (0, 1/2, 1/2)": [25, 27, 36, 44, 57, 59, 64, 65, 66, 67, 76, 79, 81, 92, 111, 158, 163, 206], "q = (1/2, 1/2, 0)": [31, 31, 42, 42, 53, 53, 55, 55, 65, 65, 82, 82, 84, 84, 130, 130, 191, 191], "q = (1/2, 1/2, 1/2)": [32, 32, 36, 36, 50, 50, 54, 54, 67, 67, 79, 79, 82, 82, 133, 133, 188, 188], "q = (1/2, 0, 0)": [33, 33, 39, 39, 56, 56, 62, 62, 64, 64, 76, 76, 77, 77, 130, 130, 192, 192], "q = (1/2, 0, 1/2)": [36, 36, 39, 39, 44, 44, 57, 57, 67, 67, 79, 79, 81, 81, 132, 132, 189, 189]}, "dispersion_cm-1": {"(ζ, 0, 0)": {"ζ = 0": [0, 0, 0, 40, 54, 56, 57, 66, 68, 69, 69, 75, 83, 88, 117, 161, 168, 202], "ζ = 1/8*": [8, 11, 16, 42, 53, 55, 56, 67, 68, 69, 70, 75, 82, 87, 117, 155, 173, 201], "ζ = 1/4*": [17, 22, 32, 43, 51, 52, 56, 65, 69, 70, 72, 76, 79, 84, 119, 147, 180, 199], "ζ = 3/8*": [25, 31, 40, 45, 46, 57, 57, 63, 67, 68, 74, 76, 77, 80, 123, 139, 187, 196], "ζ = 1/2": [33, 33, 39, 39, 56, 56, 62, 62, 64, 64, 76, 76, 77, 77, 130, 130, 192, 192]}, "(0, ζ, 0)": {"ζ = 0": [0, 0, 0, 40, 54, 56, 57, 65, 66, 68, 70, 75, 83, 107, 117, 161, 161, 202], "ζ = 1/8*": [8, 10, 16, 42, 52, 56, 56, 64, 64, 67, 73, 74, 85, 106, 116, 161, 161, 202], "ζ = 1/4*": [15, 20, 29, 46, 49, 56, 57, 61, 62, 70, 70, 79, 88, 103, 115, 161, 161, 201], "ζ = 3/8*": [21, 27, 34, 46, 47, 56, 60, 60, 63, 68, 73, 83, 91, 99, 114, 160, 160, 201], "ζ = 1/2": [24, 30, 35, 46, 46, 57, 58, 63, 64, 66, 74, 86, 91, 97, 114, 160, 160, 201]}, "(0, 0, ζ)": {"ζ = 0": [0, 0, 0, 40, 54, 56, 65, 66, 68, 69, 70, 75, 84, 88, 117, 161, 161, 207], "ζ = 1/8*": [5, 9, 13, 39, 54, 57, 62, 67, 68, 70, 70, 75, 85, 88, 116, 161, 161, 207], "ζ = 1/4*": [10, 17, 24, 36, 53, 57, 60, 65, 69, 70, 70, 77, 86, 86, 115, 160, 162, 208], "ζ = 3/8*": [17, 23, 31, 32, 53, 57, 59, 64, 67, 71, 72, 78, 85, 88, 115, 160, 163, 208], "ζ = 1/2": [22, 25, 26, 35, 52, 56, 59, 63, 67, 72, 72, 78, 84, 88, 114, 160, 163, 208]}}, "density_of_states": {"bin_width_cm-1": 20, "percent_of_modes": [2, 17, 21, 26, 12, 3, 4, 4, 4, 5, 3]}, "mean_frequency_cm-1": 81, "mean_frequency_by_element_cm-1": {"Rb": 67, "Au": 75, "Te": 100}, "debye_temperature_of_the_mean_frequency_K": 155, "widest_gap_cm-1": 0, "zero_point_energy_meV_per_atom": 15.0, "vibrational_free_energy_meV_per_atom": {"50 K": 12, "100 K": 1, "200 K": -36, "298 K": -85, "600 K": -280, "1000 K": -600}, "vibrational_entropy_J_per_K_mol_atoms": {"50 K": 13.6, "100 K": 27.1, "200 K": 43.1, "298 K": 52.8, "600 K": 70.1, "1000 K": 82.8}, "isochoric_heat_capacity_J_per_K_mol_atoms": {"50 K": 16.6, "100 K": 21.8, "200 K": 24.0, "298 K": 24.5, "600 K": 24.8, "1000 K": 24.9}, "isochoric_specific_heat_at_298_K_J_per_g_K": 0.179, "mean_on_site_force_constant_N_per_m": {"Rb": 24, "Au": 101, "Te": 98}, "rms_displacement_along_one_axis_at_298_K_Å": {"Rb": 0.17, "Au": 0.149, "Te": 0.147}, "rms_displacement_along_one_axis_at_0_K_Å": {"Rb": 0.057, "Au": 0.042, "Te": 0.045}, "rms_displacement_by_axis_at_298_K_Å": {"Rb": {"a": 0.168, "b": 0.158, "c": 0.184}, "Au": {"a": 0.127, "b": 0.17, "c": 0.147}, "Te": {"a": 0.135, "b": 0.17, "c": 0.131}}}, "ground_state": {"method": "r²SCAN+rVV10", "program": "dft", "energy_above_hull_meV_per_atom": 0, "magnetic_order": "none"}, "notes_on_the_results": {"notes": ["The zone's boundary is listed only where a wave doubles the cell. The softest mode there has 62% of its kinetic energy on Au, 22% on Te and 16% on Rb, and moves the atoms mostly along b. Au moves furthest.", "The spectrum has no gap wider than 6 cm⁻¹."]}, "run_times": {"this_property": ["r²SCAN+rVV10 single point, 9 runs (6 atoms, 128 k-points): 11 to 24 s each on 4 vCPUs (AMD EPYC), summing to 3.0 min.", "r²SCAN+rVV10 single point, 24 runs (12 atoms): from 11 s to 16 s (both of those: 64 k-points) on 16 vCPUs (AMD EPYC), summing to 5.5 min.", "r²SCAN DFPT permittivity and Born charges with their ground state (6 atoms, 120 k-points, 336-point k-mesh for the density and further k-points of its own for the field's response): 59 s on 16 vCPUs (AMD EPYC).", "phonopy, phonon spectrum and thermal properties from given force constants (6 atoms): 2 s on 4 vCPUs (Intel Xeon).", "phonopy, phonon density of states from given force constants (6 atoms): 2 s on 4 vCPUs (Intel Xeon).", "phonopy, phonon dispersion from given force constants (6 atoms): 1 s on 4 vCPUs (Intel Xeon).", "Together these used 1.9 vCPU-hours."]}}